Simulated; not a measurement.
{"formula": "HfTiMoO6", "space_group": "P4_2nm", "property": "a calculation that gave no result", "of": {"calculation": "magnetocrystalline anisotropy", "settings": {"functional": "r2SCAN", "self-consistent": false}}, "method": {"name": "magnetocrystalline anisotropy, for the crystal as relaxed in r²SCAN+U (U = 1.4 eV on Ti and 2.7 eV on Mo)", "program": "dft"}, "notes": ["The remaining notes are on the crystal's structure and ground state.", "The gap in r²SCAN+U may be too narrow, but a U on Mo or W can also open a gap in a crystal that is really a metal.", "r²SCAN+U can choose the wrong magnetic order, or give one to a crystal that really has none."], "structure": {"cell": {"a": 4.709, "c": 9.355}, "sites": [["Hf", "2a", 0, 0, 0], ["Ti", "2a", 0, 0, 0.3373], ["Mo", "2a", 0, 0, 0.6691], ["O", "4c", 0.1905, 0.1905, 0.4957], ["O", "4c", 0.1978, 0.1978, 0.1741], ["O", "4c", 0.2056, 0.2056, 0.8325]], "relaxed_in": "r²SCAN+U (U = 1.4 eV on Ti and 2.7 eV on Mo)", "starting_structure": "a calculated one from the Alexandria database"}, "ground_state": {"method": "r²SCAN+U", "program": "dft", "energy_above_hull_meV_per_atom": 57, "magnetic_order": "antiferromagnetic"}, "notes_on_the_results": {"notes": ["The anisotropy is not settled, since second variation couldn't be solved, and self-consistent runs alone aren't made for an order of so low a symmetry. The finest k-mesh has 32 points, with a smearing of 0.05 eV."]}, "run_times": {"this_calculation": ["r²SCAN single point with force-theorem magnetic anisotropy, stopped by an error (36 atoms, 45 k-points, spin-polarised): 3.5 min on 16 vCPUs (AMD EPYC).", "r²SCAN single point, 2 runs (36 atoms, spin-polarised): 1.9 min (32 k-points) and 2.1 min (45 k-points) on 16 vCPUs (AMD EPYC).", "pymatgen, Ewald sums of magnetic dipoles: 1 s on 4 vCPUs (AMD EPYC).", "Together these used 2.0 vCPU-hours."]}}